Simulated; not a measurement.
{"property": "XPS core-level shifts at a defect", "host": "wurtzite GaN", "formula": "GaN", "space_group": "P6_3mc", "defect": "As on a site of N next to an interstitial H", "symbol": "As_N–H_i(+1)", "charge": 1, "series": ["Core-level shifts of As in wurtzite GaN", "Core-level shifts of the host's atoms around a guest on a site of N next to an interstitial H in wurtzite GaN"], "method": "Every value is calculated by DFT, and not measured, in the plane-wave PAW program VASP 6.6.1. The cell has 156 sites, on a lattice from r²SCAN in our DFT code, with one mean-value k-point, a cutoff of 410 eV, a finer grid for the density than usual and the PAW files As_GW, Ga_d_GW, H and N. The start is the lowest state of this charge in an earlier search of many sites, shapes and spins, in r²SCAN and HSE06. Its relaxation is in the meta-GGA r²SCAN, as a closed shell. That state's bonds, charges and core levels are used to choose at most three atoms, within 5.5 Å of the defect. On that structure, r²SCAN, the screened hybrid HSE06 and the GGA PBEsol give each one's binding energy as the difference of two total energies (ΔSCF), without and with a whole core hole. Its electron leaves the cell, the valence electrons relax, and the atoms and the other core electrons are held. The hole has no spin, and there is no spin–orbit coupling. Such an energy holds a constant of the PAW file, so only its shift is given, from a reference in the same supercell. Our own code aligns each cell with the perfect one by its far atoms' core levels, and takes out the potential of a charged defect's images, as Kumagai and Oba's point charges (Phys. Rev. B 89, 195205) in the crystal's calculated static permittivity. Bader charges are from critic2, with the smooth valence density summed in the whole density's basins, so they can differ from all-electron ones. The warm-ups start from neutral atoms' density, which in a charged cell draws a harmless warning from VASP's mixer (BRMIX).", "definitions": "A positive shift is to a higher binding energy. It's that between two peaks of one sample, with one Fermi level, in the limit of few defects. A defect that moves the Fermi level also moves all the peaks together, which isn't counted. A charged defect's own potential is counted, with no screening by free carriers or by a nearby defect of the other sign. The initial-state part is from the Kohn–Sham core level in the ground state, and the screening part is the rest, which is negative where the electrons screen the hole better than at the reference. The final state is the one that an SCF with a closed shell reached, and there are no satellites, widths or intensities. Few atoms lie beside a dilute defect, so a shift doesn't show that its peak could be seen. A small v is a vacancy.", "lab_check": "This method missed its lab check, whose mark was a mean miss of 25%. On 36 shifts of a host's atom with one or two known bonds changed, r²SCAN's mean miss was 0.63 eV, or 56% of the measured shifts' mean size (59% in HSE06 and 52% in PBEsol). Of the 34 that were measured at 0.3 eV or more, it gave 33 the right sign and 1 almost no shift, but it gave the smaller shift of Si–H in silicon the wrong sign. All are lines of O, C, Si, Ge or As, so no metal's line was checked, and none was measured at a lone defect in a bulk crystal. They are of the same bond at a surface, at an interface or in a film, where its strain, screening and charge differ. Our shift was too large in 13 of the 14 where our defect was charged (mostly O–H), and too small in 15 of the 22 where it was neutral. On 6 shifts between two forms of a guest, mostly in heavily doped or implanted samples, r²SCAN's mean miss was 2.55 eV (89%), with every sign right. Most of that miss is from two shifts in SiO₂ between forms of opposite charge, which it made about 2.5 times too large.", "known_error": "In our tests in r²SCAN, a cell about twice as large moved 35 shifts at 16 charged defects by a mean 0.02 eV (1.5% of their mean size) and at most 0.08, and 12 shifts at 6 neutral ones by a mean 0.04 eV (6%) and at most 0.15, at a deep defect in silicon. A cutoff of 600 eV with harder PAW files for the light elements moved 20 shifts by a mean 0.01 eV (0.7%). Like atoms' core levels in the perfect cells differ by up to 0.04 eV, and mostly by under 0.01, so a shift of under 0.1 eV means little. Searching 61 defects again, with three times the random moves, found a lower state at 7 of their 183 stable charges (4%).", "notes": ["H has no core level.", "This PAW file for As freezes the shallow 3d shell that holds the hole, which can put its shifts off, above all beside O or F. "], "lines": [{"line": "As 3d", "atom": "As2", "which": "the defect's own As", "neighbours_in_r²SCAN": "4 Ga at 2.27 to 2.28 Å", "Bader_charge_in_r²SCAN_e": -0.93, "against": "the line of As_Ga(+2) in the same crystal", "shift_eV": {"r²SCAN": -4.34, "HSE06": -4.4, "PBEsol": -3.98}, "agreement_between_methods": "The three methods agree on the sign. They span 0.42 eV, or 10% of their mean size.", "parts_in_r²SCAN_eV": {"initial_state": -4.38, "screening": 0.04}, "alignment_and_images_included_in_r²SCAN_eV": -0.27, "reference_sites_in_r²SCAN": [{"neighbours": "4 N at 1.83 to 1.84 Å", "Bader_charge_e": 2.1}]}, {"line": "Ga 2p", "atom": "Ga4", "which": "the Ga whose bonds the defect changes most, or one of several such, which is on or near a site of its own, 1.9 Å from the nearest part of the defect", "neighbours_in_r²SCAN": "2 N at 1.85 Å, 1 H at 1.89 Å and 1 As at 2.27 Å", "Bader_charge_in_r²SCAN_e": 1.33, "against": "the line of Ga in the perfect crystal", "shift_eV": {"r²SCAN": 1.19, "HSE06": 1.23, "PBEsol": 1.12}, "agreement_between_methods": "The three methods agree on the sign. They span 0.11 eV, or 9% of their mean size.", "parts_in_r²SCAN_eV": {"initial_state": 1.53, "screening": -0.34}, "alignment_and_images_included_in_r²SCAN_eV": 0.41, "reference_sites_in_r²SCAN": [{"neighbours": "4 N at 1.95 Å", "Bader_charge_e": 1.61}]}, {"line": "N 1s", "atom": "N3", "which": "an N that is bonded to H, and is on or near a site of its own, 1.0 Å from the nearest part of the defect", "neighbours_in_r²SCAN": "1 H at 1.03 Å and 3 Ga at 1.97 to 1.98 Å", "Bader_charge_in_r²SCAN_e": -1.52, "against": "the line of N in the perfect crystal", "shift_eV": {"r²SCAN": 1.12, "HSE06": 1.13, "PBEsol": 0.99}, "agreement_between_methods": "The three methods agree on the sign. They span 0.14 eV, or 13% of their mean size.", "parts_in_r²SCAN_eV": {"initial_state": 0.94, "screening": 0.18}, "alignment_and_images_included_in_r²SCAN_eV": 0.4, "reference_sites_in_r²SCAN": [{"neighbours": "4 Ga at 1.95 Å", "Bader_charge_e": -1.61}]}], "structure_in_r²SCAN": {"shape": "One H lies between the sites, with 1 N at 1.03 Å. One As lies on a 4-fold site of N, with 1 H at 2.25 Å and 4 Ga at 2.27 to 2.28 Å. Those two atoms are 2.25 Å apart. Of the host's other atoms, these have drawn apart: N–Ga from 1.95 to 2.57 Å.", "largest_force_eV_per_Å": 0.02, "triplet_above_the_closed_shell_at_this_structure_and_k_point_eV": 3.03, "nearest_and_most_shifted_atoms": {"columns": "atom, x, y and z (Å from the defect's middle), Bader charge (e), and initial-state shift (eV; As 3d, Ga 2p and N 1s) from its own site in the perfect crystal, or for one of the defect's own atoms from its reference", "rows": ["H1 0.002 0.672 -0.901 +0.34 –", "As2 -0.002 -0.672 0.902 -0.93 -4.38", "N3 0.005 1.377 -1.655 -1.52 +0.94", "Ga4 0.003 -1.173 -1.310 +1.33 +1.53", "Ga5 1.675 2.164 -0.964 +1.62 +0.50", "Ga6 -1.666 2.170 -0.971 +1.62 +0.51", "Ga7 0.000 1.460 1.699 +1.44 +0.63", "Ga8 -1.840 -1.757 1.697 +1.43 +0.51", "Ga9 1.837 -1.756 1.699 +1.43 +0.51", "Ga10 0.010 1.143 -3.620 +1.64 +0.58", "N11 -1.644 2.161 0.972 -1.60 +0.38", "N12 1.650 2.153 0.977 -1.60 +0.37", "N13 -1.710 -1.724 -1.751 -1.59 +0.61", "N14 1.715 -1.728 -1.747 -1.59 +0.61", "Ga15 -0.001 -0.704 4.158 +1.63 +0.42", "N16 -3.282 -0.706 0.965 -1.60 +0.34", "N17 0.009 -0.716 -4.187 -1.62 +0.57"]}, "references": {"As_Ga(+2)": "One As lies on a 4-fold site of Ga, with 4 N at 1.83 to 1.84 Å."}, "primitive_cell_Å": ["3.1839 0.0000 0.0000", "-1.5920 2.7574 0.0000", "0.0000 0.0000 5.1846"], "supercell_matrix": [[3, -1, 1], [-2, -3, 2], [1, -2, -2]], "nearest_image_Å": 12.6}, "run_times": ["r²SCAN relaxation in VASP, with core levels and a triplet's single point, 2 runs (156 to 157 atoms): 820 to 1,163 s each on 16 vCPUs (AMD EPYC, Intel Xeon).", "r²SCAN relaxation of the perfect cell in VASP, with core levels (156 atoms): 701 s on 16 vCPUs (AMD EPYC).", "r²SCAN single point in VASP, and its Bader charges in critic2, 3 runs (156 to 157 atoms): 484 to 631 s each on 16 vCPUs (AMD EPYC).", "r²SCAN single points without a core hole and with each, in VASP, from a semilocal warm-up, 4 runs (156 to 157 atoms): 970 to 1,969 s each on 16 vCPUs (AMD EPYC, Intel Xeon).", "HSE06 single point without a core hole, in VASP, from a semilocal warm-up, 3 runs (156 to 157 atoms): 2,065 to 3,480 s each on 16 vCPUs (AMD EPYC).", "HSE06 single point with a core hole, in VASP, from a semilocal warm-up, 6 runs (156 to 157 atoms): 1,604 to 3,051 s each on 16 vCPUs (AMD EPYC, Intel Xeon).", "PBEsol single points without a core hole and with each, in VASP, from a semilocal warm-up, 4 runs (156 to 157 atoms): 443 to 965 s each on 16 vCPUs (AMD EPYC, Intel Xeon).", "PBEsol single point without a core hole, in VASP, from a semilocal warm-up (156 atoms): 181 s on 16 vCPUs (Intel Xeon)."]}